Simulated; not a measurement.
{"formula": "LaPtAuGa2", "space_group": "P4/nmm", "property": "Bader charges", "method": {"name": "r²SCAN, with Bader's analysis of the density", "program": "our DFT code", "known_error": "In our tests on over 100 crystals, our DFT code's and VASP's mean charges of an element differed by 0.01 e in the median, and by about 0.3 e at most, in perchlorates, where our DFT code's match a calculation with all the electrons."}, "notes": ["Sites are numbered by element in the order of the structure's list, and are given only where an element's atoms differ by 0.05 e or more.", "A Bader charge is not an oxidation state: in a salt it's usually smaller, and in an alloy it also counts how the atoms share the space.", "Our own script averages the atoms' charges, and gives any maximum of the density on a bond between two like atoms of a non-metal or metalloid to those atoms.", "Electrons between the atoms, as in an electride, count as an atom's unless the density has a maximum there.", "The values leave out spin–orbit coupling."], "structure": {"origin_choice": 2, "cell": {"a": 4.402, "c": 10.414}, "sites": [["La", "2c", 0.25, 0.25, 0.2468], ["Pt", "2a", 0.75, 0.25, 0], ["Au", "2c", 0.25, 0.25, 0.6354], ["Ga", "2b", 0.75, 0.25, 0.5], ["Ga", "2c", 0.25, 0.25, 0.8804]], "relaxed_in": "r²SCAN", "starting_structure": "a calculated one from the Open Quantum Materials Database"}, "values": {"mean_charges_e": {"La": 1.67, "Pt": -1.07, "Au": -1.36, "Ga": 0.38}, "charges_of_unlike_sites_e": {"Ga1": 0.3, "Ga2": 0.45}, "mean_basin_volumes_Å3": {"La": 21.8, "Pt": 23.2, "Au": 26.1, "Ga": 14.9}}, "ground_state": {"method": "r²SCAN", "program": "our DFT code", "energy_above_hull_meV_per_atom": 39, "magnetic_order": "none"}, "notes_on_the_results": {"notes": ["The remaining notes are on the crystal's structure and ground state.", "The crystal lies 39 meV per atom above another structure of this formula, one from OQMD in space group P4/nmm too but with its atoms arranged differently."]}, "run_times": {"this_property": ["Our DFT code, r²SCAN single point with Bader charges (10 atoms, 432 k-points): 52 s on 4 vCPUs (Intel Xeon)."]}}